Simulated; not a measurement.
{"formula": "Zn4InGaO7", "space_group": "P6_3/mmc", "property": "shifts of the vibrations at Γ with pressure", "method": {"name": "harmonic modes at Γ, from force constants by perturbation theory in r²SCAN, in cells with 2% less and more volume, with the shape and atoms relaxed", "program": "The DFT code, with our own scripts for the modes and their slopes", "known_error": "In our tests on 14 insulators without moments, half of 62 measured slopes, all under 10 cm⁻¹ per GPa, were met within 0.4, and nine in ten within 1.1."}, "notes": ["A Grüneisen parameter is −d ln ν/d ln V, and a slope is that times the frequency over the bulk modulus, both at zero pressure and 0 K.", "Under 50 cm⁻¹ neither a Grüneisen parameter nor a slope counts as a value, since a small error in the forces can change them much.", "In our tests, two codes' Grüneisen parameters differed by up to 0.15 for lines above 170 cm⁻¹, and mostly by up to 0.4 for those from 90 to 150, and none under 90 was compared. For a line near 90 cm⁻¹ that pressure softens fast, they were −5.9 and −4.4.", "Polar modes are taken at their transverse frequencies.", "The remaining notes are on the crystal's structure and ground state.", "The gap of an oxide of Zn, Cd, In or tetravalent Sn in r²SCAN is often half the real one."], "values": {"highest_mode_slope_cm-1_per_GPa": 5.7, "highest_mode_gruneisen_parameter": 1.46, "least_gruneisen_parameter_of_modes_from_50_cm-1": -1.8, "modes": [{"frequency_cm-1": 26, "symmetry": "E2g", "allowed_in": "Raman", "gruneisen_parameter": null, "slope_cm-1_per_GPa": null, "kinetic_energy_and_motion": "Zn 58%, Ga 23%, O 19%"}, {"frequency_cm-1": 30, "symmetry": "E2u", "allowed_in": "neither Raman nor infrared", "gruneisen_parameter": null, "slope_cm-1_per_GPa": null, "kinetic_energy_and_motion": "In 52%, Zn 28%, O 20%"}, {"frequency_cm-1": 46, "symmetry": "E1u", "allowed_in": "infrared", "gruneisen_parameter": null, "slope_cm-1_per_GPa": null, "kinetic_energy_and_motion": "In 44%, Zn 23%, O 19%"}, {"frequency_cm-1": 60, "symmetry": "E1g", "allowed_in": "Raman", "gruneisen_parameter": -1.3, "slope_cm-1_per_GPa": -0.5, "kinetic_energy_and_motion": "Zn 83%, O 17%"}, {"frequency_cm-1": 63, "symmetry": "B2u", "allowed_in": "neither Raman nor infrared", "gruneisen_parameter": 1.4, "slope_cm-1_per_GPa": 0.5, "kinetic_energy_and_motion": "Zn 45%, In 41%"}, {"frequency_cm-1": 70, "symmetry": "B1g", "allowed_in": "neither Raman nor infrared", "gruneisen_parameter": 1.4, "slope_cm-1_per_GPa": 0.6, "kinetic_energy_and_motion": "Zn 47%, Ga 29%, O 25%"}, {"frequency_cm-1": 71, "symmetry": "E2u", "allowed_in": "neither Raman nor infrared", "gruneisen_parameter": -1.6, "slope_cm-1_per_GPa": -0.7, "kinetic_energy_and_motion": "Zn 56%, In 28%, O 16%"}, {"frequency_cm-1": 72, "symmetry": "E2g", "allowed_in": "Raman", "gruneisen_parameter": -1.6, "slope_cm-1_per_GPa": -0.7, "kinetic_energy_and_motion": "Zn 76%, O 16%"}, {"frequency_cm-1": 78, "symmetry": "E1u", "allowed_in": "infrared", "gruneisen_parameter": -1.8, "slope_cm-1_per_GPa": -0.8, "kinetic_energy_and_motion": "Zn 64%, In 16%, O 15%"}, {"frequency_cm-1": 101, "symmetry": "E1g", "allowed_in": "Raman", "gruneisen_parameter": -0.4, "slope_cm-1_per_GPa": -0.2, "kinetic_energy_and_motion": "Zn 88%"}, {"frequency_cm-1": 101, "symmetry": "E2u", "allowed_in": "neither Raman nor infrared", "gruneisen_parameter": -0.4, "slope_cm-1_per_GPa": -0.2, "kinetic_energy_and_motion": "Zn 88%"}, {"frequency_cm-1": 113, "symmetry": "A2u", "allowed_in": "infrared", "gruneisen_parameter": 1.0, "slope_cm-1_per_GPa": 0.7, "kinetic_energy_and_motion": "In 33%, Ga 24%, O 22%"}, {"frequency_cm-1": 140, "symmetry": "A1g", "allowed_in": "Raman", "gruneisen_parameter": 1.4, "slope_cm-1_per_GPa": 1.2, "kinetic_energy_and_motion": "Zn 84%, O 16%"}, {"frequency_cm-1": 146, "symmetry": "E1u", "allowed_in": "infrared", "gruneisen_parameter": 0.4, "slope_cm-1_per_GPa": 0.3, "kinetic_energy_and_motion": "Ga 53%, Zn 38%"}, {"frequency_cm-1": 146, "symmetry": "E2g", "allowed_in": "Raman", "gruneisen_parameter": 0.4, "slope_cm-1_per_GPa": 0.3, "kinetic_energy_and_motion": "Ga 53%, Zn 38%"}, {"frequency_cm-1": 178, "symmetry": "B2u", "allowed_in": "neither Raman nor infrared", "gruneisen_parameter": 1.32, "slope_cm-1_per_GPa": 1.4, "kinetic_energy_and_motion": "Zn 61%, In 27%"}, {"frequency_cm-1": 190, "symmetry": "B1g", "allowed_in": "neither Raman nor infrared", "gruneisen_parameter": 1.4, "slope_cm-1_per_GPa": 1.6, "kinetic_energy_and_motion": "Zn 58%, Ga 26%, O 16%"}, {"frequency_cm-1": 216, "symmetry": "A2u", "allowed_in": "infrared", "gruneisen_parameter": 1.55, "slope_cm-1_per_GPa": 2.0, "kinetic_energy_and_motion": "Zn 43%, In 22%, Ga 20%"}, {"frequency_cm-1": 233, "symmetry": "A1g", "allowed_in": "Raman", "gruneisen_parameter": 1.14, "slope_cm-1_per_GPa": 1.6, "kinetic_energy_and_motion": "Zn 94%"}, {"frequency_cm-1": 250, "symmetry": "B1g", "allowed_in": "neither Raman nor infrared", "gruneisen_parameter": 1.13, "slope_cm-1_per_GPa": 1.7, "kinetic_energy_and_motion": "Zn 75%, Ga 17%"}, {"frequency_cm-1": 257, "symmetry": "B2u", "allowed_in": "neither Raman nor infrared", "gruneisen_parameter": 1.27, "slope_cm-1_per_GPa": 2.0, "kinetic_energy_and_motion": "Zn 73%, In 26%"}, {"frequency_cm-1": 263, "symmetry": "A2u", "allowed_in": "infrared", "gruneisen_parameter": 1.21, "slope_cm-1_per_GPa": 1.9, "kinetic_energy_and_motion": "Zn 74%, In 18%"}, {"frequency_cm-1": 343, "symmetry": "E1g", "allowed_in": "Raman", "gruneisen_parameter": 1.34, "slope_cm-1_per_GPa": 2.8, "kinetic_energy_and_motion": "O 99%"}, {"frequency_cm-1": 343, "symmetry": "E2g", "allowed_in": "Raman", "gruneisen_parameter": 1.34, "slope_cm-1_per_GPa": 2.8, "kinetic_energy_and_motion": "O 99%"}, {"frequency_cm-1": 351, "symmetry": "E2u", "allowed_in": "neither Raman nor infrared", "gruneisen_parameter": 1.72, "slope_cm-1_per_GPa": 3.7, "kinetic_energy_and_motion": "O 80%, In 18%"}, {"frequency_cm-1": 351, "symmetry": "E1u", "allowed_in": "infrared", "gruneisen_parameter": 1.72, "slope_cm-1_per_GPa": 3.7, "kinetic_energy_and_motion": "O 80%, In 18%"}, {"frequency_cm-1": 359, "symmetry": "A2u", "allowed_in": "infrared", "gruneisen_parameter": 1.42, "slope_cm-1_per_GPa": 3.1, "kinetic_energy_and_motion": "O 70%, Ga 26%"}, {"frequency_cm-1": 388, "symmetry": "E1g", "allowed_in": "Raman", "gruneisen_parameter": 2.29, "slope_cm-1_per_GPa": 5.4, "kinetic_energy_and_motion": "O 85%, Zn 15%; stretches Zn–O"}, {"frequency_cm-1": 388, "symmetry": "E2g", "allowed_in": "Raman", "gruneisen_parameter": 2.29, "slope_cm-1_per_GPa": 5.4, "kinetic_energy_and_motion": "O 84%, Zn 15%; stretches Zn–O"}, {"frequency_cm-1": 389, "symmetry": "E2u", "allowed_in": "neither Raman nor infrared", "gruneisen_parameter": 2.29, "slope_cm-1_per_GPa": 5.4, "kinetic_energy_and_motion": "O 84%, Zn 15%; stretches Zn–O"}, {"frequency_cm-1": 389, "symmetry": "E1u", "allowed_in": "infrared", "gruneisen_parameter": 2.29, "slope_cm-1_per_GPa": 5.4, "kinetic_energy_and_motion": "O 84%, Zn 15%; stretches Zn–O"}, {"frequency_cm-1": 423, "symmetry": "E2g", "allowed_in": "Raman", "gruneisen_parameter": 1.89, "slope_cm-1_per_GPa": 4.9, "kinetic_energy_and_motion": "O 86%; stretches Zn–O"}, {"frequency_cm-1": 423, "symmetry": "E1u", "allowed_in": "infrared", "gruneisen_parameter": 1.89, "slope_cm-1_per_GPa": 4.9, "kinetic_energy_and_motion": "O 86%; stretches Zn–O"}, {"frequency_cm-1": 424, "symmetry": "E1g", "allowed_in": "Raman", "gruneisen_parameter": 1.91, "slope_cm-1_per_GPa": 4.9, "kinetic_energy_and_motion": "O 88%; stretches Zn–O"}, {"frequency_cm-1": 424, "symmetry": "E2u", "allowed_in": "neither Raman nor infrared", "gruneisen_parameter": 1.91, "slope_cm-1_per_GPa": 4.9, "kinetic_energy_and_motion": "O 88%; stretches Zn–O"}, {"frequency_cm-1": 445, "symmetry": "B1g", "allowed_in": "neither Raman nor infrared", "gruneisen_parameter": 0.49, "slope_cm-1_per_GPa": 1.3, "kinetic_energy_and_motion": "O 86%"}, {"frequency_cm-1": 480, "symmetry": "A2u", "allowed_in": "infrared", "gruneisen_parameter": 1.07, "slope_cm-1_per_GPa": 3.1, "kinetic_energy_and_motion": "O 92%"}, {"frequency_cm-1": 555, "symmetry": "B2u", "allowed_in": "neither Raman nor infrared", "gruneisen_parameter": 1.22, "slope_cm-1_per_GPa": 4.1, "kinetic_energy_and_motion": "O 97%; stretches Zn–O"}, {"frequency_cm-1": 555, "symmetry": "A1g", "allowed_in": "Raman", "gruneisen_parameter": 1.21, "slope_cm-1_per_GPa": 4.1, "kinetic_energy_and_motion": "O 97%; stretches Zn–O"}, {"frequency_cm-1": 560, "symmetry": "B1g", "allowed_in": "neither Raman nor infrared", "gruneisen_parameter": 1.32, "slope_cm-1_per_GPa": 4.5, "kinetic_energy_and_motion": "O 89%; stretches Zn–O"}, {"frequency_cm-1": 570, "symmetry": "B2u", "allowed_in": "neither Raman nor infrared", "gruneisen_parameter": 1.08, "slope_cm-1_per_GPa": 3.8, "kinetic_energy_and_motion": "O 87%; stretches Zn–O and Ga–O"}, {"frequency_cm-1": 570, "symmetry": "A1g", "allowed_in": "Raman", "gruneisen_parameter": 1.08, "slope_cm-1_per_GPa": 3.8, "kinetic_energy_and_motion": "O 87%; stretches Zn–O and Ga–O"}, {"frequency_cm-1": 575, "symmetry": "A2u", "allowed_in": "infrared", "gruneisen_parameter": 1.25, "slope_cm-1_per_GPa": 4.3, "kinetic_energy_and_motion": "O 91%; stretches Zn–O and Ga–O"}, {"frequency_cm-1": 587, "symmetry": "E1u", "allowed_in": "infrared", "gruneisen_parameter": 1.85, "slope_cm-1_per_GPa": 6.6, "kinetic_energy_and_motion": "O 87%; stretches Ga–O"}, {"frequency_cm-1": 587, "symmetry": "E2g", "allowed_in": "Raman", "gruneisen_parameter": 1.85, "slope_cm-1_per_GPa": 6.6, "kinetic_energy_and_motion": "O 87%; stretches Ga–O"}, {"frequency_cm-1": 600, "symmetry": "B1g", "allowed_in": "neither Raman nor infrared", "gruneisen_parameter": 1.09, "slope_cm-1_per_GPa": 4.0, "kinetic_energy_and_motion": "O 82%; stretches Ga–O"}, {"frequency_cm-1": 623, "symmetry": "A2u", "allowed_in": "infrared", "gruneisen_parameter": 1.37, "slope_cm-1_per_GPa": 5.2, "kinetic_energy_and_motion": "O 87%; stretches Zn–O"}, {"frequency_cm-1": 633, "symmetry": "B2u", "allowed_in": "neither Raman nor infrared", "gruneisen_parameter": 1.45, "slope_cm-1_per_GPa": 5.6, "kinetic_energy_and_motion": "O 88%; stretches Zn–O"}, {"frequency_cm-1": 638, "symmetry": "B1g", "allowed_in": "neither Raman nor infrared", "gruneisen_parameter": 1.46, "slope_cm-1_per_GPa": 5.7, "kinetic_energy_and_motion": "O 94%; stretches Zn–O"}, {"frequency_cm-1": 638, "symmetry": "A1g", "allowed_in": "Raman", "gruneisen_parameter": 1.46, "slope_cm-1_per_GPa": 5.7, "kinetic_energy_and_motion": "O 94%; stretches Zn–O"}], "bulk_modulus_GPa": 164, "percent_change_of_axes_for_1_percent_of_volume": {"a": 0.34, "c": 0.33}}, "structure": {"cell": {"a": 3.279, "c": 32.833}, "sites": [["Zn", "4e", 0, 0, 0.1713], ["Zn", "4f", "1/3", "2/3", 0.0928], ["In", "2a", 0, 0, 0], ["Ga", "2c", "1/3", "2/3", 0.25], ["O", "2b", 0, 0, 0.25], ["O", "4e", 0, 0, 0.1114], ["O", "4f", "1/3", "2/3", 0.0331], ["O", "4f", "1/3", "2/3", 0.19]], "relaxed_in": "r²SCAN", "starting_structure": "a calculated one from the Materials Project"}, "ground_state": {"method": "r²SCAN", "program": "dft", "energy_above_hull_meV_per_atom": 13, "magnetic_order": "none"}, "notes_on_the_results": {"notes": ["A separate calculation of its harmonic spectrum, by frozen waves, found no imaginary mode at its own wavevectors."]}, "run_times": {"this_property": ["r²SCAN relaxation in a fixed cell, 5 runs (26 atoms, 242 k-points): from 13 s (2 steps) to 21 s (4 steps) on 16 vCPUs (AMD EPYC), summing to 84 s.", "r²SCAN DFPT Γ-point phonons with their ground state, 3 runs (26 atoms, 64 k-points): 53 to 71 s each on 16 vCPUs (AMD EPYC), summing to 3.2 min.", "Together these used 74 vCPU-minutes."]}}